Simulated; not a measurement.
{"formula": "MnGe2Te2F2", "space_group": "P-4m2", "property": "electric field gradients and quadrupole couplings", "method": {"name": "r²SCAN", "program": "dft", "known_error": "In our tests on 74 crystals, none a known magnet or with a U, 83 quadrupole couplings lay typically 10% from the measured ones, but small ones can be far off, and in four salts with nearly degenerate d orbitals Fe's Mössbauer splittings were mostly 1.6 to 3 times too large."}, "notes": ["The gradients are for atoms at rest. Vzz is the tensor's principal value of largest size. A coupling is the size of eQVzz/h, for the isotope's tabulated quadrupole moment Q (Stone, IAEA, INDC(NDS)-0833, 2021). A site's number counts its element's sites in the structure's order.", "Spin–orbit coupling is left out, which can move the gradients at and beside Te. In our tests it moved some heavy elements' by next to nothing, and Bi's in Bi₂Se₃ by over half.", "The gradients are those of the magnetic state, whose order, uneven filling of the orbitals or slight distortion can give a site a gradient or an asymmetry that the structure's symmetry forbids. Where it makes a site's atoms differ, the largest is given. An NQR line leaves out the hyperfine field of that order, which would split it.", "The remaining notes are on the crystal's structure and ground state.", "r²SCAN can choose the wrong magnetic order, or give one to a crystal that really has none."], "caution": "The crystal's structure or ground state is in some doubt; see the notes after the results.", "values": {"sites": {"Mn": {"Vzz_1e21_V_per_m2": -2.76, "asymmetry": 0.0, "Vzz_axis": "along c", "isotope": "55Mn", "quadrupole_coupling_size_MHz": 22.0, "highest_NQR_line_MHz": 6.6}, "Ge": {"Vzz_1e21_V_per_m2": 3.15, "asymmetry": 0.02, "isotope": "73Ge", "quadrupole_coupling_size_MHz": 14.9, "highest_NQR_line_MHz": 2.48}, "Te": {"Vzz_1e21_V_per_m2": 6.36, "asymmetry": 0.43}, "F1": {"Vzz_1e21_V_per_m2": -0.27, "asymmetry": 0.0}, "F2": {"Vzz_1e21_V_per_m2": 0.031, "asymmetry": 0.0}}}, "structure": {"cell": {"a": 3.936, "c": 9.434}, "sites": [["Mn", "1a", 0, 0, 0], ["Ge", "2g", 0, 0.5, 0.3561], ["Te", "2g", 0, 0.5, 0.8032], ["F", "1c", 0.5, 0.5, 0.5], ["F", "1d", 0, 0, 0.5]], "relaxed_in": "r²SCAN", "starting_structure": "a calculated one from the Open Quantum Materials Database"}, "ground_state": {"method": "r²SCAN", "program": "dft", "energy_above_hull_meV_per_atom": 435, "magnetic_order": "antiferromagnetic"}, "notes_on_the_results": {"notes": ["By Löwdin's projections, Mn's d orbitals hold 5.43 electrons, and dxy + dx²−y² − (dxz + dyz)/2 − dz² is −0.06, with z along the axis of Vzz. These counts move charge from anions to cations, so they compare only between sites with like neighbours, and to about 0.03 electron. A positive imbalance makes Vzz more positive, but uneven p orbitals, which aren't counted, often outweigh it.", "The remaining notes are on the crystal's structure and ground state.", "Without a U, the gap in r²SCAN of a compound with moments on an open d shell can be several times too narrow."]}, "run_times": {"this_property": ["r²SCAN single point with electric field gradients (14 atoms, 147 k-points, spin-polarised): 72 s on 4 vCPUs (AMD EPYC).", "r²SCAN single point (14 atoms, 147 k-points, spin-polarised): 70 s on 4 vCPUs (AMD EPYC).", "Together these used 9.5 vCPU-minutes."]}}